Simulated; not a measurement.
{"formula": "SrNbVO6", "space_group": "P3", "property": "large polarons", "method": {"name": "r²SCAN, by Fröhlich's model and Feynman's solution of it, from the band masses, the Born charges and the vibrations at Γ", "program": "dft", "known_error": "In our tests on six simple semiconductors and halides, the electrons' coupling lay within 20% of the value that follows from measurements in five (listed by Devreese, arXiv:cond-mat/0004497) and was half of it in CuCl (whose measured phonon we took from memory), and holes, edges of d or f bands and compounds of Pb, Bi or Po weren't tested."}, "notes": ["Masses are in electron masses, at the polar phonons' energy from each band edge, and α is the Fröhlich coupling. The model leaves out short-range forces, which can trap a carrier whatever its α.", "Here k is in the reciprocal vectors of the cell that is given.", "The remaining notes are on the crystal's structure and ground state.", "In our tests on thirteen oxides of pentavalent V, the gap in r²SCAN was from 13% narrower than the measured one to 30% wider, and more often wider."], "values": {"electron_frohlich_coupling": null, "electron_polaron_binding_meV": null, "electron_polaron_mass_m_e": null, "hole_frohlich_coupling": null, "hole_polaron_binding_meV": null, "hole_polaron_mass_m_e": null, "mean_longitudinal_polar_phonon_meV": 64}, "structure": {"cell": {"a": 5.161, "c": 5.337}, "sites": [["Sr", "1a", 0, 0, 0], ["Nb", "1b", "1/3", "2/3", 0.4476], ["V", "1c", "2/3", "1/3", 0.5534], ["O", "3d", 0.3841, 0.0158, 0.2974], ["O", "3d", 0.3946, 0.3824, 0.704]], "relaxed_in": "r²SCAN", "starting_structure": "a calculated one from the Alexandria database"}, "ground_state": {"method": "r²SCAN", "program": "dft", "energy_above_hull_meV_per_atom": 47, "magnetic_order": "none"}, "notes_on_the_results": {"notes": ["ε∞ is 4.29 and ε₀ is 20.9, and 1/ε∞ − 1/ε₀, as a mean over directions, is 0.183. The longitudinal polar modes that screen most lie between 33 and 103 meV. One mean stands for them only roughly.", "Electrons, at M: the conductivity mass is 4.5, and α uses ⟨√m⟩² = 9.0. Summed over the polar modes, α is 8.49, and with a mean phonon of 63 meV the length √(ħ/2mω) is 2.6 Å. The polaron is bound by 661 meV, and its mass is 360. With the band's anisotropy, the coupling is taken to add to the polaron's mass as α = 9.41 would in a round band. By direction and band, the masses run from about 2.7 to 46 or more, so one mass stands for them only roughly. The polaron's binding and mass are unsure, since so strongly coupled a carrier may well trap itself and hop, which a large polaron's model doesn't describe. None of these numbers for the electrons counts as a value, since in r²SCAN another valley at a point near k = (0.66, −0.33, 0.13), or a flat stretch of the band, lies within 0.05 eV of their edge, and the model leaves that out.", "Holes, at L: the conductivity mass is 2.2, and α uses ⟨√m⟩² = 3.0. Summed over the polar modes, α is 4.91, and with a mean phonon of 63 meV the length √(ħ/2mω) is 4.5 Å. The polaron is bound by 333 meV, and its mass is 12. With the band's anisotropy, the coupling is taken to add to the polaron's mass as α = 5.48 would in a round band. By direction and band, the masses run from about 1.5 to 11 or more, so one mass stands for them only roughly. So heavy a carrier, with so short a length, may really be a small polaron, which this model doesn't describe. None of these numbers for the holes counts as a value, since in r²SCAN another valley at a point near k = (0.52, −0.39, 0.08), or a flat stretch of the band, lies within 0.05 eV of their edge, and the model leaves that out."]}, "run_times": {"this_property": ["r²SCAN DFPT Γ-point phonons, permittivity and Born charges with their ground state (9 atoms, 81 k-points, further k-points of its own for the field's response): 28 s on 16 vCPUs (Intel Xeon).", "r²SCAN single point with band energies, 8 runs (9 atoms, 81 k-points): from 7 s (bands at 4 k-points) to 37 s (bands at 189 k-points) on 4 vCPUs (Intel Xeon), summing to 2.2 min.", "Together these used 16 vCPU-minutes."]}}